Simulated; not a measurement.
{"material": "amorphous SiO₂/largely crystalline HfO₂ with an oxide layer of 75% Ba and 25% Ti", "family": "dipole layers between amorphous silica and largely crystalline hafnia", "design": {"dopant": "Ba", "codopant": "Ti", "share": 25}, "added_cations_1e14_per_cm2": {"Ba": 5.44, "Ti": 1.81}, "method": "Learned potentials made this structure. NEP89 quenched the two films, and PET-MAD relaxed them, and then, with every mass set to 25 u, melted the middle of the stack at 5000 K, held it at 3200 K for 4.5 ps, cooled it to 1400 K in 9 ps and then to 100 K, and relaxed it. r²SCAN at 500 eV (PAW, Γ point, dipole correction) then relaxed it for up to 12 steps, towards 0.12 eV/Å. Atoms tagged 0 stayed where the potentials put them, and those tagged 2 moved as one body. The undoped stacks' and crystalline oxides' values were calculated beforehand in the DFT code, with the same PAW files. A threshold shift is the vacuum step of a blank, which is the same stack with a layer of HfO₂, less this stack's.", "check_against_measurements": "This method missed its check: for six elements, differences between mean shifts were 0.32 V off, where 0.25 was allowed and predicting no change gives 0.44. That supports a large change's direction, and not its size. The other quantities are unchecked. No measured shift was compared for Ba. Measured with Ti alone, in other stacks: about +0.25 V for 1 nm of its oxide (Maeng et al., Applied Physics Letters 96, 082905, 2010).", "limits": "There is no silicon channel, gate metal or fixed charge, and the layer was put at the interface by hand. The potentials have no explicit long-range electrostatics. PET-MAD's energies favour large dipoles more than r²SCAN's do, so it probably exaggerates differences between layers. The slab's free faces can set its gap. The melt's height is fixed by an assumed volume for each oxide, which the added thickness mostly repeats.", "note": "This is one small glass. Its step scatters from glass to glass by 0.6 to 1.2 V, depending on the layer, so only the mean of many is a prediction. A state's shares are as the DFT code divides it among the atoms, and another division would give other shares.", "zero_of_the_shifts": "The blank only adds HfO₂ to HfO₂, which should shift nothing, yet its vacuum step lies 0.26 ± 0.05 V from that of the stack with no layer, for an unknown cause. So the zero of these shifts is unsure by about that much, and those from the blank were mostly more negative than the measured ones.", "threshold_shift_of_all_cells_V": {"mean": -1.033, "standard_error": 0.081, "cells": 127, "mean_from_the_stack_with_no_layer": -0.768}, "r2SCAN": {"vacuum_step_hafnia_less_silica_eV": -0.77, "slab_gap_eV": 3.256, "highest_filled_state_shares": {"O": 0.95, "Si": 0.0, "Hf": 0.04, "Ti": 0.0, "Ba": 0.0}, "lowest_empty_state_shares": {"O": 0.2, "Si": 0.01, "Hf": 0.0, "Ti": 0.78, "Ba": 0.0}, "threshold_shift_V": -0.582, "largest_force_left_eV_per_angstrom": 0.118, "dopants": {"Ba": {"effective_coordination_number": 4.91, "oxygen_bond_angstrom": 2.61, "share_of_its_oxygens_on_Si": 0.25, "share_of_its_oxygens_on_Hf": 0.7}, "Ti": {"effective_coordination_number": 3.9, "oxygen_bond_angstrom": 1.821, "share_of_its_oxygens_on_Si": 0.57, "share_of_its_oxygens_on_Hf": 0.29}}, "Si_O_Si_bridges": 44, "oxygens_on_one_Si": 8, "O_O_bonds": 0}, "structure_from_the_learned_potentials": {"cell_angstrom": [10.5, 10.5, 29.0], "elements": "O O O O Si O O Si O Si O Si O O O O O Si Si O O Si Si Si O Si O O O Si O O O Si Si O O O Si O Si O O Si O Si O O Si O O O O O Si O O O O O O Si O Si Si O O O Si O O Si O O Hf O O O O O Hf O Hf Hf O O O Hf Hf O Hf Hf O O Hf Hf O O O O O O O O O Hf O O Hf Hf O O O O O O O Hf O O O Hf Hf Hf O Hf Hf O O O Hf O O O Hf O O O Hf O Hf O Hf O Ti O O Ba Ba O O Ba Ba O O Ba O Ti O Ba O O", "tags": "111010101100111010101010011111110101000001110000000000011001110011110001112212122212112122222111111122121221212212112121112111222212211221112122111111111111111111", "positions_angstrom": [[4.092, 5.753, 11.671], [7.665, 8.139, 9.644], [3.241, 10.117, 11.058], [5.884, 2.443, 5.336], [2.784, 9.214, 12.354], [0.564, 1.267, 5.251], [7.174, 9.72, 11.852], [8.22, 1.629, 8.136], [8.96, 6.042, 9.067], [4.588, 5.179, 10.186], [4.979, 0.571, 7.101], [3.121, 4.092, 7.518], [6.486, 7.26, 11.969], [2.962, 7.941, 9.47], [1.402, 8.295, 12.166], [8.508, 2.124, 5.096], [0.219, 6.136, 11.107], [9.2, 8.319, 5.713], [1.508, 7.707, 8.741], [8.0, 7.351, 5.107], [5.442, 0.741, 9.765], [5.835, 0.018, 8.354], [7.608, 8.263, 11.28], [1.862, 1.843, 8.613], [3.276, 1.653, 5.467], [4.465, 7.72, 8.872], [8.562, 2.023, 9.648], [3.505, 4.757, 9.031], [10.362, 3.968, 9.553], [4.977, 6.832, 12.554], [10.019, 2.666, 11.828], [1.095, 6.128, 8.659], [7.012, 6.582, 7.384], [10.398, 5.539, 9.602], [3.934, 6.487, 6.005], [4.038, 8.191, 12.681], [9.583, 1.3, 7.332], [5.411, 6.386, 5.311], [4.66, 1.943, 6.285], [0.157, 7.94, 5.064], [6.974, 6.236, 5.783], [7.202, 1.814, 12.16], [3.154, 1.837, 9.57], [9.99, 2.559, 10.27], [1.915, 0.639, 7.521], [9.534, 1.0, 5.729], [1.792, 3.168, 7.65], [2.84, 7.321, 5.146], [8.152, 7.243, 8.344], [7.395, 0.229, 7.948], [2.162, 9.77, 5.26], [4.149, 7.168, 7.447], [7.429, 4.682, 5.464], [3.195, 5.057, 6.23], [1.643, 8.293, 5.643], [8.977, 0.244, 13.591], [5.277, 6.563, 9.648], [9.048, 9.944, 5.462], [7.467, 2.858, 7.378], [9.16, 8.069, 11.805], [4.359, 1.809, 11.915], [7.546, 0.407, 12.929], [4.41, 3.12, 7.375], [1.981, 0.748, 5.876], [4.039, 0.947, 10.572], [0.417, 8.389, 9.759], [5.385, 9.006, 8.656], [0.644, 1.587, 9.634], [7.337, 3.072, 5.77], [9.196, 7.953, 7.316], [1.437, 8.235, 7.24], [0.165, 7.763, 11.253], [9.24, 3.349, 18.206], [0.496, 8.683, 20.265], [2.206, 0.549, 23.508], [0.454, 6.947, 23.933], [5.178, 6.307, 14.054], [2.209, 9.796, 21.924], [4.341, 1.731, 16.189], [5.707, 9.803, 21.921], [9.205, 0.55, 23.506], [5.706, 7.276, 22.122], [9.18, 10.012, 19.804], [5.706, 0.553, 23.505], [3.903, 5.897, 19.964], [0.497, 1.319, 16.301], [5.706, 2.026, 22.115], [7.446, 2.08, 18.501], [7.457, 8.39, 22.404], [7.457, 4.507, 23.878], [5.706, 5.802, 23.509], [0.458, 3.135, 22.406], [3.957, 4.506, 23.881], [0.502, 3.436, 20.276], [7.308, 7.515, 18.45], [0.457, 1.999, 18.14], [5.714, 0.981, 18.314], [2.24, 6.235, 18.115], [5.626, 6.228, 18.183], [2.162, 3.45, 18.149], [0.456, 4.505, 23.878], [9.207, 7.271, 22.112], [7.481, 0.684, 20.073], [7.459, 6.95, 23.931], [7.4, 8.654, 20.26], [7.457, 3.139, 22.404], [2.206, 7.268, 22.118], [9.2, 8.491, 18.397], [3.955, 8.388, 22.408], [9.248, 4.536, 19.831], [7.457, 9.757, 23.879], [0.455, 9.755, 23.875], [7.426, 3.365, 20.222], [2.206, 2.018, 22.117], [3.983, 0.745, 20.094], [4.008, 8.668, 20.255], [3.954, 6.948, 23.936], [5.673, 4.825, 19.75], [9.207, 2.021, 22.117], [7.667, 5.832, 19.545], [0.588, 7.892, 16.415], [2.14, 4.764, 19.662], [3.956, 3.139, 22.406], [3.947, 7.434, 18.508], [3.946, 3.41, 20.182], [2.221, 10.166, 19.885], [2.206, 5.799, 23.51], [5.706, 4.554, 21.923], [3.956, 1.698, 23.932], [3.958, 9.756, 23.882], [4.011, 2.154, 18.526], [7.455, 1.7, 23.93], [9.204, 9.799, 21.921], [5.699, 3.265, 13.97], [5.705, 10.088, 19.84], [9.207, 4.548, 21.92], [0.456, 1.696, 23.936], [0.192, 5.886, 19.46], [0.638, 7.598, 18.398], [3.799, 7.717, 16.455], [9.206, 5.801, 23.504], [9.007, 0.755, 18.097], [0.457, 8.384, 22.404], [2.208, 4.547, 21.925], [5.786, 2.892, 12.152], [7.157, 2.298, 16.324], [0.402, 0.689, 19.782], [2.225, 6.328, 15.324], [6.52, 5.02, 15.966], [2.473, 10.145, 13.602], [7.586, 7.349, 16.486], [2.577, 10.144, 16.136], [5.745, 8.549, 15.259], [5.702, 8.797, 18.23], [2.273, 8.829, 18.4], [0.674, 1.62, 13.581], [5.626, 4.02, 10.67], [5.837, 1.857, 15.233], [2.352, 0.973, 18.254], [9.243, 9.718, 15.987], [6.412, 0.364, 14.19], [5.686, 3.544, 18.218]]}, "structure_after_r2SCAN": {"cell_angstrom": [10.5, 10.5, 29.0], "elements": "O O O O Si O O Si O Si O Si O O O O O Si Si O O Si Si Si O Si O O O Si O O O Si Si O O O Si O Si O O Si O Si O O Si O O O O O Si O O O O O O Si O Si Si O O O Si O O Si O O Hf O O O O O Hf O Hf Hf O O O Hf Hf O Hf Hf O O Hf Hf O O O O O O O O O Hf O O Hf Hf O O O O O O O Hf O O O Hf Hf Hf O Hf Hf O O O Hf O O O Hf O O O Hf O Hf O Hf O Ti O O Ba Ba O O Ba Ba O O Ba O Ti O Ba O O", "tags": "111010101100111010101010011111110101000001110000000000011001110011110001112212122212112122222111111122121221212212112121112111222212211221112122111111111111111111", "positions_angstrom": [[4.167, 5.668, 11.633], [7.665, 8.162, 9.613], [3.292, 10.119, 10.959], [5.884, 2.443, 5.336], [2.808, 9.19, 12.233], [0.564, 1.267, 5.251], [7.213, 9.703, 11.826], [8.22, 1.629, 8.136], [8.943, 6.044, 9.072], [4.633, 5.174, 10.118], [4.979, 0.571, 7.101], [3.121, 4.092, 7.518], [6.531, 7.24, 11.934], [2.941, 7.924, 9.468], [1.434, 8.269, 12.072], [8.508, 2.124, 5.096], [0.236, 6.111, 11.038], [9.2, 8.319, 5.713], [1.498, 7.693, 8.726], [8.0, 7.351, 5.107], [5.471, 0.782, 9.743], [5.835, 0.018, 8.354], [7.636, 8.25, 11.245], [1.862, 1.843, 8.613], [3.276, 1.653, 5.467], [4.446, 7.733, 8.87], [8.579, 2.022, 9.634], [3.502, 4.777, 9.009], [10.346, 3.964, 9.4], [5.01, 6.804, 12.486], [10.003, 2.884, 11.763], [1.087, 6.12, 8.598], [7.012, 6.582, 7.384], [10.395, 5.528, 9.538], [3.934, 6.487, 6.005], [4.058, 8.155, 12.532], [9.583, 1.3, 7.332], [5.411, 6.386, 5.311], [4.66, 1.943, 6.285], [0.157, 7.94, 5.064], [6.974, 6.236, 5.783], [7.284, 1.808, 11.91], [3.164, 1.863, 9.557], [9.984, 2.619, 10.227], [1.915, 0.639, 7.521], [9.534, 1.0, 5.729], [1.792, 3.168, 7.65], [2.84, 7.321, 5.146], [8.152, 7.243, 8.344], [7.395, 0.229, 7.948], [2.162, 9.77, 5.26], [4.149, 7.168, 7.447], [7.429, 4.682, 5.464], [3.195, 5.057, 6.23], [1.643, 8.293, 5.643], [9.171, 0.34, 13.302], [5.285, 6.592, 9.633], [9.048, 9.944, 5.462], [7.467, 2.858, 7.378], [9.177, 8.026, 11.781], [4.406, 1.868, 11.874], [7.695, 0.474, 12.756], [4.41, 3.12, 7.375], [1.981, 0.748, 5.876], [4.07, 0.981, 10.549], [0.386, 8.372, 9.713], [5.355, 9.023, 8.666], [0.663, 1.616, 9.67], [7.337, 3.072, 5.77], [9.196, 7.953, 7.316], [1.437, 8.235, 7.24], [0.175, 7.737, 11.207], [9.702, 3.63, 17.854], [0.959, 8.979, 19.956], [2.682, 0.844, 23.183], [0.929, 7.242, 23.607], [5.214, 6.326, 13.993], [2.685, 10.09, 21.598], [4.692, 2.092, 15.978], [6.182, 10.098, 21.595], [9.681, 0.845, 23.181], [6.182, 7.571, 21.796], [9.647, 10.29, 19.481], [6.182, 0.848, 23.179], [4.407, 6.18, 19.679], [0.96, 1.585, 15.961], [6.182, 2.321, 21.789], [7.922, 2.338, 18.182], [7.933, 8.684, 22.079], [7.932, 4.802, 23.552], [6.182, 6.097, 23.184], [0.933, 3.43, 22.081], [4.433, 4.801, 23.555], [0.978, 3.703, 19.945], [7.79, 7.78, 18.141], [0.907, 2.256, 17.799], [6.19, 1.244, 17.963], [2.731, 6.514, 17.888], [6.104, 6.498, 17.863], [2.625, 3.753, 17.799], [0.932, 4.8, 23.552], [9.682, 7.566, 21.786], [7.95, 0.965, 19.748], [7.935, 7.244, 23.606], [7.869, 8.927, 19.934], [7.933, 3.434, 22.078], [2.682, 7.563, 21.792], [9.675, 8.756, 18.091], [4.431, 8.682, 22.082], [9.724, 4.791, 19.509], [7.932, 10.052, 23.554], [0.93, 10.05, 23.549], [7.904, 3.634, 19.892], [2.682, 2.313, 21.791], [4.462, 1.031, 19.752], [4.497, 8.966, 19.941], [4.43, 7.243, 23.611], [6.154, 5.098, 19.433], [9.683, 2.316, 21.791], [8.149, 6.094, 19.209], [1.061, 8.065, 16.165], [2.627, 5.02, 19.362], [4.431, 3.434, 22.08], [4.433, 7.719, 18.237], [4.404, 3.699, 19.847], [2.682, 10.465, 19.569], [2.682, 6.094, 23.184], [6.181, 4.849, 21.597], [4.431, 1.993, 23.607], [4.433, 10.052, 23.556], [4.468, 2.428, 18.192], [7.931, 1.995, 23.604], [9.68, 10.094, 21.596], [5.994, 3.424, 13.717], [6.178, 10.366, 19.508], [9.683, 4.843, 21.594], [0.932, 1.991, 23.61], [0.649, 6.143, 19.141], [1.109, 7.861, 18.132], [4.244, 7.981, 16.204], [9.682, 6.096, 23.178], [9.477, 1.017, 17.757], [0.933, 8.68, 22.078], [2.684, 4.842, 21.599], [5.906, 2.924, 11.96], [7.6, 2.582, 15.995], [0.855, 0.971, 19.454], [2.728, 6.32, 15.305], [7.034, 5.206, 15.718], [2.486, 10.169, 13.432], [8.1, 7.57, 16.177], [3.073, 10.359, 15.857], [6.18, 8.615, 14.96], [6.194, 9.062, 17.897], [2.742, 9.108, 18.109], [0.899, 1.756, 13.317], [5.722, 4.028, 10.472], [6.198, 2.087, 15.037], [2.794, 1.262, 17.94], [9.752, 9.81, 15.662], [6.634, 0.514, 14.062], [6.163, 3.82, 17.895]]}, "run_times": ["melt and quench of 2 cells with the learned potential PET-MAD, 64 runs (162 atoms): 2,388 to 5,431 s each on 4 vCPUs (AMD EPYC, Intel Xeon).", "r²SCAN relaxation, 127 runs (162 atoms): 102 to 823 s each on 16 vCPUs (AMD EPYC, Intel Xeon).", "HSE06 single point, 4 runs (162 atoms): 502 to 1,070 s each on 16 vCPUs (AMD EPYC, Intel Xeon)."]}